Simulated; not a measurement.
{"formula": "V5GeB2", "space_group": "I4/mcm", "property": "plasma frequency and Fermi velocity", "method": {"name": "r²SCAN", "program": "The DFT code and BoltzTraP2 26.3.1", "known_error": "In our tests on 28 metals, its plasma frequencies missed the measured ones by 13% in the median and were mostly too high, most of all in the magnets Fe and FeSn, at 1.7 and 2.6 times the measured."}, "notes": ["BoltzTraP2 interpolated the bands from 301 irreducible k-points. The sums over the Fermi surface are at 300 K, without spin–orbit coupling. The plasma frequency is Drude's, unscreened. All electrons are taken to have one mean free path λ, which isn't calculated. Correlations that make electrons heavier are left out."], "values": {"plasma_frequency_eV": 2.98, "rms_fermi_velocity_1e5_m_per_s": 2.98, "resistivity_times_mean_free_path_1e-16_ohm_m2": 17.1, "lowest_plasma_frequency_eV": 2.9, "highest_plasma_frequency_eV": 3.14, "resistivity_times_mean_free_path_along_best_axis_1e-16_ohm_m2": 16.1, "resistivity_times_mean_free_path_along_worst_axis_1e-16_ohm_m2": 17.6}, "structure": {"cell": {"a": 5.788, "c": 10.811}, "sites": [["V", "4c", 0, 0, 0], ["V", "16l", 0.1684, 0.6684, 0.1347], ["Ge", "4a", 0, 0, 0.25], ["B", "8h", 0.3839, 0.8839, 0]], "relaxed_in": "r²SCAN", "starting_structure": "a calculated one, made by putting other elements into a structure from the Materials Project or the Crystallography Open Database and relaxing it with the learned potential PET-OMat"}, "ground_state": {"method": "r²SCAN", "program": "dft", "energy_above_hull_meV_per_atom": 0, "magnetic_order": "none"}, "notes_on_the_results": {"notes": ["The plasma frequency is 2.90 eV in the ab plane and 3.14 along c, with a root mean square of 2.98. On their own k-mesh, these sums have 0.43 states per eV and atom at the Fermi level.", "The resistivity times λ is 17.6 × 10⁻¹⁶ Ω m² in the ab plane and 16.1 along c, with a harmonic mean of 17.1."]}, "run_times": {"this_property": ["r²SCAN single point with band energies, 5 runs (16 atoms, 245 k-points): from 8 s (bands at 50 k-points) to 28 s (bands at 320 k-points) on 16 vCPUs (AMD EPYC), summing to 89 s.", "BoltzTraP2, band interpolation and Boltzmann transport, 3 runs (16 atoms, 9 bands): from 3 s (50 irreducible k-points) to 4 s (301 irreducible k-points) on 4 vCPUs (Intel Xeon), summing to 10 s.", "Together these used 24 vCPU-minutes."]}}